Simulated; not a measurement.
{"what": "The passage of one Cd atom through monolayer 1H-WSe₂ with no defect.", "series": ["Metals through monolayer 1H-WSe₂ with no defect (the metal changes)", "Cd through openings in monolayer 1H-WSe₂ (the opening changes)", "Cd through sheets with no defect (the sheet changes)"], "method": "Plane-wave PAW DFT in our DFT code, with a smooth cutoff about 450 eV, Gaussian smearing of 0.01 eV, a dipole correction and a search for lower electronic states at each minimum and top. Structures, and every value that names no other method, are from r²SCAN+rVV10 on Γ alone, at its own lattice constant. The values of HSE06+rVV10, rev-vdW-DF2, RPBE are single points at those structures, and not their own minima or saddles. HSE06's rVV10 has our DFT code's own fitted damping. RPBE has no dispersion. Each value under energies includes the change that r²SCAN+rVV10 gave on a Γ-centred 3×3 k-mesh. The periodic cell is neutral, with one guest, and the sheet free-standing, with no substrate, metal film or field. Energies are static, with no zero-point or thermal terms, and with collinear spin and no spin–orbit coupling.", "search": "The learned potential PET-MAD-S 1.6 proposed the structures: it dropped the atom on up to ten spots of each face (or of one, where they're alike) and put it at 16 random places in the sheet, all within 2.5 Å of the cell's middle, and relaxed 6 ways through, of which 2 had their minima relaxed in DFT. The minima and tops given here were then relaxed in r²SCAN+rVV10, with every atom free and the cell fixed, the tops by a climbing elastic band. The atom was also dropped on any of the usual sites that those lacked in r²SCAN+rVV10 itself. The path is the lowest over all those hops, which may be joined through copies by symmetry. Hops that looked far lower than the highest weren't climbed. No path was tried on which the atom stays behind in place of one of the sheet's, so a lower route may exist.", "lab_check": "The barriers are unchecked, as we found no measured one for a metal's passage through a known opening. Against related measurements, mostly on supported sheets or bulk crystals, r²SCAN+rVV10 missed two of our marks. Taking a top under the free atom's energy plus 0.3 eV as passable, it gave 4 of 5 reported outcomes (3 of them inferred with DFT's help), but not the only one that was blocked, Au at bilayer silica. For K on graphene it gave a binding 46% (0.46 eV) stronger, and a height just over 7% lower, than those on graphite, against marks of 25% and 7%. It met our marks on 6 bond lengths in graphene's holes (1.2% off on average; 4 are EXAFS fits of N-doped carbon powders) and on adatoms' sites and magnetism (5 of 6 right, but not Co's site).", "known_errors": "The search can miss a lower path or minimum. A second one, with other random starts and twice the effort, moved 5 of 58 random cases' barriers by over 0.1 eV: one down by 0.4 eV (53%), and four up by 8 to 14%. Another learned potential led DFT to a barrier over 0.1 eV lower in 2 of 27 (by 4 to 5%), and to such a deeper minimum in 1 of 28 (by 7% of its binding). Cells about twice as large moved 10 barriers by 0.05 eV on average (1.5% of their mean, but 45% of the smallest), and their binding energies by up to 7%, though the cases that depend most on the k-mesh weren't among them. In 4 cases VASP, on the same structures, differed by up to 0.02 eV in the barrier (at most 8%) and up to 0.13 eV in the binding energy (29% of that one).", "definitions": "A minimum counts if the guest has pulled none of the sheet's atoms from its place, or else only where no other was found. A landing is the lowest such one that an atom dropped from that side relaxed into, which can lie within the sheet, or at which the proposed paths stopped at over 2.2 Å from the middle on that side, if the way from there has the same top. A barrier is the path's top over that landing, so it leaves out the energy to get away again afterwards. The binding energy is the free atom's and the empty sheet's, less that of the deepest minimum that counts, which needn't lie on the path. A height is over the sheet's middle plane, as that lies about the atom. The solid metal is hcp Cd.", "empty_sheet": {"cell": "W27Se54", "unstrained_lattice_constant_A": 3.299, "faces_are_alike": true, "widest_straight_channel_radius_to_the_nuclei_A": 1.9, "cell_moment_muB": {"r²SCAN+rVV10": 0.0, "HSE06+rVV10": 0.0, "rev-vdW-DF2": 0.0, "RPBE": 0.0}, "highest_filled_and_lowest_empty_level_from_the_upper_vacuum_eV": {"r²SCAN+rVV10": [-5.34, -3.64], "HSE06+rVV10": [-5.56, -3.5]}}, "free_atom_moment_muB": {"r²SCAN+rVV10": 0.0, "HSE06+rVV10": 0.0, "rev-vdW-DF2": 0.0, "RPBE": 0.0}, "energies": {"barrier_from_above_eV": {"r²SCAN+rVV10": 5.91, "HSE06+rVV10": 5.74, "rev-vdW-DF2": 6.33, "RPBE": 6.97}, "binding_energy_eV": {"r²SCAN+rVV10": 0.22, "HSE06+rVV10": 0.24, "rev-vdW-DF2": 0.16, "RPBE": -0.15}, "top_over_the_free_atom_eV": {"r²SCAN+rVV10": 5.69, "HSE06+rVV10": 5.5, "rev-vdW-DF2": 6.17, "RPBE": 7.12}, "deepest_minimum_over_the_solid_metal_eV": {"r²SCAN+rVV10": 1.1}, "top_over_the_solid_metal_eV": {"r²SCAN+rVV10": 7.01}}, "agreement": {"barrier_from_above": "The 4 functionals span 1.23 eV (21% of r²SCAN+rVV10's value), and agree on the sign.", "binding_energy": "The 4 functionals span 0.39 eV (177% of r²SCAN+rVV10's value), and differ in sign.", "top_over_the_free_atom": "The 4 functionals span 1.62 eV (28% of r²SCAN+rVV10's value), and agree on the sign."}, "rates": {"about": "log₁₀ of the passages a second of an atom at the upper landing, by Arrhenius's law with an assumed, and not calculated, attempt frequency of 10¹³ per second. It leaves out getting away on the far side, and the atom's leaving by easier ways.", "at_100_C": {"r²SCAN+rVV10": -66.8, "HSE06+rVV10": -64.5, "rev-vdW-DF2": -72.5, "RPBE": -81.1, "spread_in_decades": 16.6}, "at_400_C": {"r²SCAN+rVV10": -31.2, "HSE06+rVV10": -30.0, "rev-vdW-DF2": -34.4, "RPBE": -39.2, "spread_in_decades": 9.2}}, "landing_from_above": {"height_A": 4.66, "nearest_neighbours_A": {"Se": [3.55, 3.55, 3.56]}, "guest_hirshfeld_moment_muB": 0.0, "guest_bader_charge_e": 0.06, "largest_move_of_a_sheet_atom_A": 0.01, "cell_moment_muB": {"r²SCAN+rVV10": 0.0, "HSE06+rVV10": 0.0, "rev-vdW-DF2": 0.0, "RPBE": 0.0}, "highest_filled_and_lowest_empty_level_from_the_upper_vacuum_eV": {"r²SCAN+rVV10": [-5.38, -3.68], "HSE06+rVV10": [-5.57, -3.5]}}, "top_of_the_path": {"height_A": 0.87, "nearest_neighbours_A": {"Se": [2.4, 2.53, 2.7], "W": [2.61, 2.76, 3.07]}, "guest_hirshfeld_moment_muB": 0.1, "guest_bader_charge_e": 0.47, "sheet_bonds_opened": ["Se–W from 2.53 to 4.81 Å", "Se–W from 2.53 to 3.75 Å"], "sheet_bonds_made": ["Se–W from 4.16 to 2.63 Å", "Se–W from 4.16 to 2.67 Å"], "largest_move_of_a_sheet_atom_A": 1.6, "cell_moment_muB": {"r²SCAN+rVV10": 0.0, "HSE06+rVV10": 2.0, "rev-vdW-DF2": 0.0, "RPBE": 0.0}, "highest_filled_and_lowest_empty_level_from_the_upper_vacuum_eV": {"r²SCAN+rVV10": [-4.61, -4.34], "HSE06+rVV10": [-4.83, -4.17]}, "energy_of_bending_the_sheet_alone_eV": 6.55}, "path": {"about": "From above to below, in r²SCAN+rVV10, without the finer mesh. Energies count from the landing from above, and the images' include the smearing's entropy.", "steps": [{"minimum_eV": 0.0, "height_A": 4.66, "nearest_neighbours_A": {"Se": [3.55, 3.55, 3.56]}}, {"hop": "climbed", "top_eV": 5.87, "images_height_A": [4.7, 4.74, 4.11, 3.67, 2.87, 1.69, 0.87, 0.22, 0.0], "images_eV": [0.02, 0.0, 0.25, 3.96, 4.91, 5.47, 5.87, 5.78, 5.77], "images_cell_moment_muB": [0.0, 0.0, 0.0, 0.0, 0.0, 0.0, 0.0, 0.0, 0.0]}, {"minimum_eV": 5.77, "height_A": 0.0, "nearest_neighbours_A": {"Se": [2.51, 2.51, 2.79, 2.79], "W": [2.55, 2.65, 2.93, 3.18]}}, {"hop": "a copy of another by symmetry", "top_eV": 5.87, "images_height_A": [-0.0, -0.22, -0.87, -1.69, -2.87, -3.67, -4.11, -4.74, -4.7], "images_eV": [5.77, 5.78, 5.87, 5.47, 4.91, 3.96, 0.25, 0.0, 0.02], "images_cell_moment_muB": [0.0, 0.0, 0.0, 0.0, 0.0, 0.0, 0.0, 0.0, 0.0]}, {"minimum_eV": 0.0, "height_A": -4.66, "nearest_neighbours_A": {"Se": [3.55, 3.55, 3.56]}}], "higher_paths_tops_eV": [6.65]}, "structures": {"about": "Cartesian positions in Å, from r²SCAN+rVV10, of the guest and of 24 of the sheet's atoms about its way.", "cell": [[14.846, 8.572, 0.0], [-14.846, 8.572, 0.0], [0.0, 0.0, 17.0]], "empty": ["W 3.30 1.90 0.00", "W 0.00 1.90 0.00", "Se 1.65 0.95 1.67", "Se 1.65 0.95 -1.67", "Se 0.00 3.81 1.67", "Se 0.00 3.81 -1.67", "W -3.30 -3.81 0.00", "Se -1.65 -4.76 1.67", "Se -1.65 -4.76 -1.67", "W 0.00 -3.81 0.00", "W -1.65 -0.95 0.00", "Se 0.00 -1.90 1.67", "Se 0.00 -1.90 -1.67", "W 1.65 -0.95 0.00", "Se 3.30 -1.90 1.67", "Se 3.30 -1.90 -1.67", "W -4.95 -0.95 0.00", "Se -3.30 -1.90 1.67", "Se -3.30 -1.90 -1.67", "Se -4.95 0.95 1.67", "Se -4.95 0.95 -1.67", "W -3.30 1.90 0.00", "Se -1.65 0.95 1.67", "Se -1.65 0.95 -1.67"], "landing_from_above": ["Cd -1.63 -0.94 4.67", "W 3.30 1.91 0.00", "W 0.00 1.90 0.00", "Se 1.65 0.95 1.67", "Se 1.65 0.95 -1.67", "Se 0.00 3.81 1.67", "Se 0.00 3.81 -1.67", "W -3.30 -3.81 0.00", "Se -1.65 -4.76 1.67", "Se -1.65 -4.76 -1.67", "W 0.00 -3.81 0.00", "W -1.65 -0.95 0.01", "Se 0.01 -1.91 1.67", "Se 0.00 -1.90 -1.66", "W 1.65 -0.95 0.00", "Se 3.30 -1.90 1.67", "Se 3.30 -1.90 -1.67", "W -4.95 -0.95 0.00", "Se -3.31 -1.91 1.67", "Se -3.30 -1.90 -1.66", "Se -4.95 0.95 1.67", "Se -4.95 0.95 -1.67", "W -3.30 1.90 0.00", "Se -1.65 0.96 1.67", "Se -1.65 0.95 -1.66"], "top_of_the_path": ["Cd -0.74 -0.77 1.06", "W 3.31 1.88 0.06", "W 0.06 2.04 0.12", "Se 1.72 0.99 1.80", "Se 1.63 0.86 -1.49", "Se 0.00 3.96 1.72", "Se 0.02 3.84 -1.64", "W -3.41 -3.94 0.01", "Se -1.67 -4.79 1.69", "Se -1.57 -4.71 -1.57", "W 0.19 -3.96 0.17", "W -3.04 -0.16 -0.01", "Se 0.59 -2.39 2.24", "Se 0.01 -1.96 -1.23", "W 1.88 -1.04 0.24", "Se 3.57 -2.01 1.78", "Se 3.32 -1.95 -1.60", "W -5.31 -1.23 -0.07", "Se -3.45 -2.01 1.65", "Se -3.40 -2.01 -1.67", "Se -4.90 0.89 1.52", "Se -4.85 0.89 -1.67", "W -3.30 2.37 -0.06", "Se -1.82 1.40 1.80", "Se -1.62 1.16 -1.62"]}, "run_times": ["relaxation with r²SCAN+rVV10 in our DFT code (3 atoms): 8 s on 8 vCPUs (AMD EPYC).", "starting structures, relaxed by the learned potential PET-MAD-S 1.6 (81 atoms): 38 s on 4 vCPUs (AMD EPYC).", "r²SCAN+rVV10 relaxations in our DFT code, with searches for lower electronic states, 11 runs (81 to 82 atoms): 138 to 469 s each on 16 vCPUs (AMD EPYC, Intel Xeon).", "a search for resting places and paths, by the learned potential PET-MAD-S 1.6 (82 atoms): 582 s on 8 vCPUs (Intel Xeon).", "r²SCAN+rVV10 climbing elastic band in our DFT code, with a search for lower electronic states at its top, 3 runs (82 atoms): 853 to 2,685 s each on 16 vCPUs (AMD EPYC).", "single points in our DFT code, with searches for lower electronic states, by r²SCAN+rVV10, rev-vdW-DF2, RPBE, 4 runs (1 to 82 atoms): 18 to 1,174 s each on 16 vCPUs (AMD EPYC, Intel Xeon).", "HSE06+rVV10 single point in our DFT code, started from r²SCAN+rVV10's, with searches for lower electronic states, 3 runs (1 to 82 atoms): 13 to 57 s each on one H200.", "single points in our DFT code, with searches for lower electronic states, by r²SCAN+rVV10 (81 atoms): 349 s on 16 vCPUs (AMD EPYC).", "HSE06+rVV10 single point in our DFT code, started from r²SCAN+rVV10's, with searches for lower electronic states (81 atoms): 42 s on one H100.", "r²SCAN+rVV10 relaxation of the solid metal in our DFT code (2 atoms): 8 s on 8 vCPUs (AMD EPYC)."]}